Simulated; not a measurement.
{"material": "amorphous SiO₂/largely crystalline HfO₂ with an oxide layer of 75% W and 25% Ge", "family": "dipole layers between amorphous silica and largely crystalline hafnia", "design": {"dopant": "W", "codopant": "Ge", "share": 25}, "added_cations_1e14_per_cm2": {"Ge": 1.81, "W": 5.44}, "method": "Learned potentials made this structure. NEP89 quenched the two films, and PET-MAD relaxed them, and then, with every mass set to 25 u, melted the middle of the stack at 5000 K, held it at 3200 K for 4.5 ps, cooled it to 1400 K in 9 ps and then to 100 K, and relaxed it. r²SCAN at 500 eV (PAW, Γ point, dipole correction) then relaxed it for up to 12 steps, towards 0.12 eV/Å. Atoms tagged 0 stayed where the potentials put them, and those tagged 2 moved as one body. The undoped stacks' and crystalline oxides' values were calculated beforehand in the DFT code, with the same PAW files. A threshold shift is the vacuum step of a blank, which is the same stack with a layer of HfO₂, less this stack's.", "check_against_measurements": "This method missed its check: for six elements, differences between mean shifts were 0.32 V off, where 0.25 was allowed and predicting no change gives 0.44. That supports a large change's direction, and not its size. The other quantities are unchecked. No measured shift was compared for Ge. No measured shift was compared for W.", "limits": "There is no silicon channel, gate metal or fixed charge, and the layer was put at the interface by hand. The potentials have no explicit long-range electrostatics. PET-MAD's energies favour large dipoles more than r²SCAN's do, so it probably exaggerates differences between layers. The slab's free faces can set its gap. The melt's height is fixed by an assumed volume for each oxide, which the added thickness mostly repeats.", "note": "This is one small glass. Its step scatters from glass to glass by 0.6 to 1.2 V, depending on the layer, so only the mean of many is a prediction. A state's shares are as the DFT code divides it among the atoms, and another division would give other shares.", "zero_of_the_shifts": "The blank only adds HfO₂ to HfO₂, which should shift nothing, yet its vacuum step lies 0.26 ± 0.05 V from that of the stack with no layer, for an unknown cause. So the zero of these shifts is unsure by about that much, and those from the blank were mostly more negative than the measured ones.", "threshold_shift_of_all_cells_V": {"mean": -0.291, "standard_error": 0.09, "cells": 120, "mean_from_the_stack_with_no_layer": -0.028}, "r2SCAN": {"vacuum_step_hafnia_less_silica_eV": -1.028, "slab_gap_eV": 3.208, "highest_filled_state_shares": {"Si": 0.0, "O": 0.96, "Hf": 0.04, "W": 0.0, "Ge": 0.0}, "lowest_empty_state_shares": {"Si": 0.0, "O": 0.39, "Hf": 0.04, "W": 0.57, "Ge": 0.0}, "threshold_shift_V": -0.452, "largest_force_left_eV_per_angstrom": 0.098, "dopants": {"Ge": {"effective_coordination_number": 3.98, "oxygen_bond_angstrom": 1.76, "share_of_its_oxygens_on_Si": 0.25, "share_of_its_oxygens_on_Hf": 0.62}, "W": {"effective_coordination_number": 4.5, "oxygen_bond_angstrom": 1.836, "share_of_its_oxygens_on_Si": 0.07, "share_of_its_oxygens_on_Hf": 0.64}}, "Si_O_Si_bridges": 46, "oxygens_on_one_Si": 4, "O_O_bonds": 0}, "structure_from_the_learned_potentials": {"cell_angstrom": [10.5, 10.5, 30.0], "elements": "Si O Si O O O O O O Si O O Si O O O Si O O O Si O O O Si O O O O O Si O Si Si Si Si Si Si O O O O O Si Si O O O Si O O Si O Si Si O O Si O Si O O O O Si O O O O O Si O O Hf O O O O O O O O Hf Hf O Hf O O Hf O O O O O O O O O Hf Hf Hf Hf Hf Hf Hf O Hf O O O O O Hf Hf Hf Hf O O O Hf O O O Hf O O O Hf O O O O O Hf Hf O O O O Hf O Hf O O O O O W W W O O O O W Ge O O O W O O O O O O O O Ge O O O O W", "tags": "001010011000010001111111000001010000111000110110110101100110010001101110211221221112112121212112221212111221111211212211222211222212122112121221111111111111111111111111111111", "positions_angstrom": [[4.132, 8.754, 5.776], [2.688, 8.373, 5.074], [7.951, 9.826, 12.729], [7.721, 10.191, 6.137], [8.016, 8.303, 12.292], [3.812, 10.216, 6.384], [1.936, 1.716, 5.894], [3.738, 3.078, 9.906], [3.525, 8.995, 12.222], [5.612, 3.394, 6.488], [0.353, 2.418, 7.984], [10.269, 0.332, 6.49], [8.254, 7.881, 8.311], [0.724, 4.52, 11.502], [8.756, 3.938, 7.746], [3.432, 5.638, 8.194], [9.342, 2.672, 8.577], [1.398, 2.206, 10.343], [2.205, 6.702, 11.973], [5.994, 2.18, 10.638], [3.512, 7.558, 11.49], [5.667, 4.76, 10.395], [6.585, 2.159, 13.32], [1.281, 6.224, 9.603], [0.407, 1.832, 6.446], [3.043, 1.366, 8.163], [9.001, 9.326, 8.294], [4.945, 4.82, 6.064], [0.233, 7.231, 5.395], [10.018, 6.817, 11.46], [9.237, 6.753, 5.834], [3.388, 7.76, 9.867], [8.638, 3.799, 6.119], [2.546, 6.866, 8.819], [3.883, 5.871, 6.639], [1.753, 7.31, 5.921], [0.925, 6.08, 11.174], [5.881, 1.393, 12.069], [3.177, 0.397, 10.44], [9.83, 2.774, 5.618], [2.514, 5.866, 5.744], [5.71, 3.415, 8.092], [10.474, 2.328, 12.562], [0.166, 0.801, 13.053], [7.04, 8.724, 5.918], [5.613, 4.714, 13.149], [9.446, 2.978, 10.159], [8.46, 1.379, 8.099], [5.315, 3.353, 9.694], [6.77, 0.047, 11.904], [4.424, 7.41, 6.664], [8.443, 7.091, 11.339], [5.634, 8.903, 5.114], [5.915, 5.547, 11.788], [0.268, 3.032, 11.133], [9.16, 6.843, 7.457], [8.917, 5.226, 5.406], [2.803, 1.779, 9.689], [8.019, 7.395, 9.805], [3.354, 1.25, 6.595], [6.888, 8.104, 7.439], [8.213, 4.068, 14.466], [7.098, 3.296, 5.822], [4.581, 2.198, 6.083], [8.854, 0.055, 7.249], [1.669, 0.337, 12.618], [4.37, 0.997, 12.579], [1.863, 7.658, 7.541], [7.502, 5.875, 11.828], [4.919, 6.826, 11.824], [3.154, 0.051, 12.016], [8.114, 7.74, 5.171], [9.245, 1.578, 24.872], [5.86, 2.816, 17.602], [3.039, 8.509, 18.127], [6.436, 1.576, 24.922], [9.246, 5.081, 24.87], [10.499, 7.076, 18.401], [1.506, 3.327, 23.11], [4.002, 8.577, 24.873], [6.924, 4.333, 18.636], [6.808, 1.163, 16.464], [9.158, 8.64, 18.633], [0.04, 10.325, 24.499], [4.949, 9.679, 16.157], [6.559, 3.34, 20.631], [3.996, 1.583, 24.868], [10.227, 5.28, 20.68], [7.874, 1.578, 23.399], [2.32, 0.124, 19.24], [4.037, 6.826, 22.913], [5.208, 1.722, 21.156], [9.252, 8.579, 24.872], [8.833, 5.356, 16.944], [2.08, 6.66, 19.58], [3.993, 5.081, 24.874], [6.435, 5.076, 24.923], [4.031, 3.334, 22.913], [6.519, 6.712, 20.826], [5.29, 6.827, 24.499], [6.378, 10.48, 20.923], [2.625, 5.078, 23.397], [0.731, 3.476, 20.648], [0.747, 6.899, 21.044], [8.81, 5.059, 19.03], [6.756, 3.328, 23.109], [0.043, 6.827, 24.494], [10.346, 1.62, 20.653], [6.9, 8.58, 21.417], [7.466, 9.799, 14.334], [7.712, 1.49, 21.338], [9.282, 3.326, 22.915], [3.67, 5.174, 19.778], [3.105, 10.38, 17.252], [7.873, 5.078, 23.398], [3.696, 1.628, 19.862], [9.285, 10.326, 22.915], [1.187, 5.078, 24.92], [7.967, 6.992, 19.371], [0.947, 10.388, 20.674], [1.186, 1.576, 24.926], [6.442, 8.579, 24.924], [6.76, 10.326, 23.107], [5.286, 3.328, 24.497], [4.662, 7.149, 19.938], [7.856, 10.102, 19.544], [6.761, 6.829, 23.112], [5.293, 10.326, 24.497], [1.51, 10.328, 23.11], [4.036, 10.324, 22.916], [2.412, 8.661, 21.168], [9.286, 6.829, 22.912], [0.109, 3.855, 18.643], [2.629, 8.579, 23.399], [2.622, 1.578, 23.4], [2.333, 10.034, 15.459], [8.676, 3.23, 20.007], [1.512, 6.829, 23.105], [7.452, 8.936, 17.198], [0.036, 3.326, 24.499], [1.588, 7.748, 16.181], [7.878, 8.578, 23.4], [1.193, 8.576, 24.922], [4.672, 9.972, 19.904], [7.688, 5.108, 21.25], [5.278, 5.023, 20.985], [6.807, 1.768, 19.098], [1.75, 6.672, 17.586], [6.679, 9.983, 16.007], [8.788, 1.351, 19.399], [9.034, 1.831, 17.777], [0.168, 3.173, 15.801], [10.159, 10.4, 19.053], [4.716, 3.399, 19.244], [9.623, 4.668, 15.485], [6.5, 3.655, 14.211], [9.381, 0.013, 12.436], [2.25, 1.574, 21.31], [10.298, 8.567, 20.662], [0.594, 9.384, 15.35], [1.014, 5.236, 16.789], [4.335, 1.342, 17.815], [0.019, 0.564, 14.66], [3.362, 5.798, 17.779], [9.939, 9.148, 16.718], [10.304, 5.842, 14.467], [5.829, 3.613, 15.785], [0.223, 8.478, 13.961], [3.605, 8.554, 19.81], [2.275, 3.195, 19.248], [2.945, 3.489, 16.668], [2.278, 4.91, 21.281], [1.51, 1.334, 17.24], [1.406, 3.11, 17.304]]}, "structure_after_r2SCAN": {"cell_angstrom": [10.5, 10.5, 30.0], "elements": "Si O Si O O O O O O Si O O Si O O O Si O O O Si O O O Si O O O O O Si O Si Si Si Si Si Si O O O O O Si Si O O O Si O O Si O Si Si O O Si O Si O O O O Si O O O O O Si O O Hf O O O O O O O O Hf Hf O Hf O O Hf O O O O O O O O O Hf Hf Hf Hf Hf Hf Hf O Hf O O O O O Hf Hf Hf Hf O O O Hf O O O Hf O O O Hf O O O O O Hf Hf O O O O Hf O Hf O O O O O W W W O O O O W Ge O O O W O O O O O O O O Ge O O O O W", "tags": "001010011000010001111111000001010000111000110110110101100110010001101110211221221112112121212112221212111221111211212211222211222212122112121221111111111111111111111111111111", "positions_angstrom": [[4.132, 8.754, 5.776], [2.688, 8.373, 5.074], [8.163, 9.82, 12.623], [7.721, 10.191, 6.137], [8.137, 8.282, 12.255], [3.812, 10.216, 6.384], [1.936, 1.716, 5.894], [3.782, 3.056, 9.939], [3.616, 8.961, 12.203], [5.612, 3.394, 6.488], [0.353, 2.418, 7.984], [10.269, 0.332, 6.49], [8.254, 7.881, 8.311], [0.822, 4.465, 11.469], [8.756, 3.938, 7.746], [3.432, 5.638, 8.194], [9.342, 2.672, 8.577], [1.432, 2.13, 10.324], [2.266, 6.659, 11.958], [6.09, 2.176, 10.585], [3.566, 7.521, 11.479], [5.708, 4.754, 10.367], [6.812, 2.136, 13.23], [1.293, 6.217, 9.597], [0.407, 1.832, 6.446], [3.043, 1.366, 8.163], [9.001, 9.326, 8.294], [4.945, 4.82, 6.064], [0.233, 7.231, 5.395], [10.067, 6.744, 11.449], [9.237, 6.753, 5.834], [3.416, 7.741, 9.861], [8.638, 3.799, 6.119], [2.546, 6.866, 8.819], [3.883, 5.871, 6.639], [1.753, 7.31, 5.921], [0.983, 6.035, 11.172], [6.075, 1.367, 12.002], [3.318, 0.386, 10.422], [9.83, 2.774, 5.618], [2.514, 5.866, 5.744], [5.71, 3.415, 8.092], [10.556, 2.299, 12.55], [0.342, 0.775, 13.006], [7.04, 8.724, 5.918], [5.753, 4.64, 13.108], [9.484, 2.963, 10.16], [8.46, 1.379, 8.099], [5.351, 3.341, 9.69], [7.007, 0.059, 11.779], [4.424, 7.41, 6.664], [8.507, 7.05, 11.312], [5.634, 8.903, 5.114], [5.976, 5.517, 11.765], [0.325, 2.99, 11.11], [9.16, 6.843, 7.457], [8.917, 5.226, 5.406], [2.86, 1.753, 9.697], [8.047, 7.371, 9.796], [3.354, 1.25, 6.595], [6.888, 8.104, 7.439], [8.524, 4.043, 14.28], [7.098, 3.296, 5.822], [4.581, 2.198, 6.083], [8.854, 0.055, 7.249], [1.87, 0.394, 12.598], [4.593, 0.92, 12.548], [1.863, 7.658, 7.541], [7.559, 5.851, 11.807], [4.961, 6.775, 11.824], [3.331, 0.033, 11.995], [8.114, 7.74, 5.171], [9.74, 1.621, 24.708], [6.272, 2.839, 17.486], [3.404, 8.558, 17.969], [6.931, 1.618, 24.758], [9.741, 5.123, 24.706], [10.93, 7.092, 18.251], [2.001, 3.37, 22.947], [4.496, 8.619, 24.709], [7.35, 4.355, 18.496], [7.185, 1.187, 16.363], [9.565, 8.654, 18.504], [0.535, 10.368, 24.335], [5.285, 9.707, 16.049], [6.989, 3.38, 20.496], [4.491, 1.626, 24.704], [10.672, 5.32, 20.531], [8.368, 1.62, 23.235], [2.736, 0.174, 19.084], [4.532, 6.869, 22.749], [5.641, 1.751, 21.004], [9.747, 8.622, 24.709], [9.239, 5.32, 16.773], [2.507, 6.671, 19.413], [4.488, 5.123, 24.71], [6.93, 5.119, 24.76], [4.526, 3.377, 22.749], [6.948, 6.754, 20.68], [5.785, 6.87, 24.335], [6.806, 10.52, 20.772], [3.12, 5.121, 23.233], [1.173, 3.526, 20.501], [1.198, 6.929, 20.9], [9.233, 5.079, 18.878], [7.251, 3.37, 22.946], [0.538, 6.87, 24.331], [10.794, 1.669, 20.477], [7.326, 8.619, 21.26], [7.745, 9.845, 14.228], [8.165, 1.514, 21.184], [9.777, 3.369, 22.752], [4.106, 5.211, 19.604], [3.474, 10.441, 17.098], [8.368, 5.12, 23.235], [4.121, 1.668, 19.71], [9.78, 10.368, 22.751], [1.681, 5.121, 24.756], [8.397, 7.018, 19.218], [1.378, 10.43, 20.516], [1.681, 1.619, 24.762], [6.937, 8.622, 24.761], [7.254, 10.369, 22.943], [5.78, 3.37, 24.333], [5.102, 7.188, 19.753], [8.293, 10.136, 19.401], [7.256, 6.871, 22.948], [5.788, 10.368, 24.333], [2.004, 10.37, 22.947], [4.531, 10.367, 22.752], [2.864, 8.694, 21.001], [9.781, 6.872, 22.749], [0.533, 3.9, 18.501], [3.123, 8.621, 23.235], [3.117, 1.621, 23.236], [2.639, 10.093, 15.328], [9.101, 3.262, 19.868], [2.007, 6.872, 22.941], [7.824, 8.976, 17.092], [0.531, 3.369, 24.335], [1.987, 7.758, 15.999], [8.372, 8.62, 23.236], [1.687, 8.619, 24.758], [5.102, 10.003, 19.736], [8.13, 5.157, 21.094], [5.708, 5.068, 20.823], [7.229, 1.782, 18.976], [2.16, 6.695, 17.421], [7.017, 10.009, 15.916], [9.223, 1.387, 19.245], [9.436, 1.889, 17.624], [0.577, 3.198, 15.615], [10.584, 10.437, 18.897], [5.142, 3.427, 19.112], [9.96, 4.627, 15.289], [6.793, 3.648, 14.092], [9.625, -0.071, 12.328], [2.691, 1.615, 21.156], [10.745, 8.594, 20.5], [0.941, 9.351, 15.212], [1.445, 5.249, 16.623], [4.728, 1.381, 17.661], [0.216, 0.511, 14.604], [3.789, 5.856, 17.606], [10.301, 9.075, 16.585], [10.638, 5.818, 14.289], [6.21, 3.654, 15.692], [0.594, 8.468, 13.799], [4.038, 8.586, 19.627], [2.707, 3.256, 19.096], [3.38, 3.513, 16.54], [2.733, 4.962, 21.128], [1.887, 1.402, 17.107], [1.818, 3.18, 17.145]]}, "run_times": ["melt and quench of 2 cells with the learned potential PET-MAD, 64 runs (174 atoms): 2,269 to 6,109 s each on 4 vCPUs (AMD EPYC, Intel Xeon).", "r²SCAN relaxation, 127 runs (174 atoms): 127 to 1,361 s each on 16 vCPUs (AMD EPYC, Intel Xeon).", "HSE06 single point, 4 runs (174 atoms): 421 to 807 s each on 16 vCPUs (AMD EPYC, Intel Xeon)."]}